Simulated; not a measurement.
{"formula": "MnTi4S8", "space_group": "P-3m1", "property": "plasma frequency and Fermi velocity", "method": {"name": "r²SCAN+rVV10", "program": "The DFT code and BoltzTraP2 26.3.1", "known_error": "In our tests on 28 metals, its plasma frequencies missed the measured ones by 13% in the median and were mostly too high, most of all in the magnets Fe and FeSn, at 1.7 and 2.6 times the measured."}, "notes": ["BoltzTraP2 interpolated the bands from 286 irreducible k-points. The sums over the Fermi surface are at 300 K, without spin–orbit coupling. The plasma frequency is Drude's, unscreened. All electrons are taken to have one mean free path λ, which isn't calculated. Correlations that make electrons heavier are left out.", "These are the figures of the magnetic order that is given, and can change much with that order.", "The remaining notes are on the crystal's structure and ground state.", "Without a U, r²SCAN+rVV10 can turn an insulating sulfide or selenide with moments into a metal, as r²SCAN did GaV₄S₈ in our tests, though most such metals had no gap in HSE06 either.", "r²SCAN+rVV10 can give a metal moments that are too large, or that the real one lacks, and can choose the wrong order."], "caution": "The crystal's structure or ground state is in some doubt; see the notes after the results.", "values": {"plasma_frequency_eV": 1.42, "rms_fermi_velocity_1e5_m_per_s": 2.37, "resistivity_times_mean_free_path_1e-16_ohm_m2": 63.8, "lowest_plasma_frequency_eV": 0.4, "highest_plasma_frequency_eV": 1.71, "resistivity_times_mean_free_path_along_best_axis_1e-16_ohm_m2": 44.3, "resistivity_times_mean_free_path_along_worst_axis_1e-16_ohm_m2": 533, "spin_polarisation_of_current_percent": -70}, "structure": {"cell": {"a": 3.449, "c": 23.124}, "sites": [["Mn", "1a", 0, 0, 0], ["Ti", "2c", 0, 0, 0.1327], ["Ti", "2c", 0, 0, 0.3768], ["S", "2d", "1/3", "2/3", 0.0654], ["S", "2d", "1/3", "2/3", 0.3164], ["S", "2d", "1/3", "2/3", 0.5632], ["S", "2d", "1/3", "2/3", 0.8099]], "relaxed_in": "r²SCAN+rVV10", "starting_structure": "a calculated one from the Materials Project"}, "ground_state": {"method": "r²SCAN+rVV10", "program": "dft", "energy_above_hull_meV_per_atom": 73, "magnetic_order": "ferrimagnetic", "kind_of_order_is_decided_in_this_method": false}, "notes_on_the_results": {"notes": ["The plasma frequency is 1.71 eV in the ab plane and 0.40 along c, with a root mean square of 1.42.", "The resistivity times λ is 44.3 × 10⁻¹⁶ Ω m² in the ab plane and 533 along c, with a harmonic mean of 63.8.", "The mean plasma frequency is 0.55 eV for the majority spin and 1.31 eV for the minority spin, which add in squares. In these sums the two spins have 0.05 and 0.20 states per eV and atom, with root-mean-square velocities of 2.03 and 2.45 × 10⁵ m/s. With one relaxation time, the current's spin polarisation is 70%, in favour of the minority spin.", "The remaining notes are on the crystal's structure and ground state.", "The crystal lies 73 meV per atom above another structure of this formula, one built by analogy with a form of FeTi₄S₈, in space group C2/m.", "The magnetic order is undecided, since the lowest states are too close to rank with confidence."]}, "run_times": {"this_property": ["r²SCAN+rVV10 single point with band energies, 5 runs (13 atoms, 450 k-points, spin-polarised): from 22 s (bands at 48 k-points) to 76 s (bands at 320 k-points) on 16 vCPUs (Intel Xeon), summing to 3.5 min.", "BoltzTraP2, band interpolation and Boltzmann transport, 3 runs (13 atoms, 22 bands): from 3 s (48 irreducible k-points) to 4 s (286 irreducible k-points) on 4 vCPUs (AMD EPYC), summing to 10 s.", "Together these used 57 vCPU-minutes."]}}